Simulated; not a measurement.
{"formula": "Nd7Pt3", "space_group": "P6_3mc", "property": "relaxed structure and formation energy", "method": {"name": "r²SCAN", "program": "our DFT code", "known_error": "On compounds of trivalent lanthanides with 4f in the core in our tests, it missed measured volumes by 1.5% and five formation enthalpies by 0.1 eV per atom on average. Its competing phases and elements may have used any of our builds. Put on one zero, their energies agreed within 0.13 meV per atom in nine of ten, but about one magnetic run in fifty ended in another state."}, "notes": ["A learned potential took the relaxation's first steps, and DFT finished it. No distortion of lower symmetry was looked for, except any that an order of spins or orbitals brings, so the crystal may be unstable against one.", "The values with spin–orbit coupling rest on a further run, with no atom moved. All the others leave it out. The coupling's change in the states at the Fermi level is from a coarse mesh of k-points, which in our tests left it up to 0.06 per eV per atom off.", "The hull is built from a list of measured and predicted phases of these elements, in the same method. Most of those were relaxed by a learned potential and then loosely by DFT, which in a few left the potential's cell as it was.", "The states at the Fermi level are averaged over about 0.1 eV.", "A label such as Nd1 counts that element's sites, in the structure's order.", "The formation energy is relative to double hcp Nd and fcc Pt.", "Our list of phases has no other structure of this formula, so none was compared.", "Nd is calculated as trivalent, with its 4f electrons held in the core, so their moment and levels are left out. Its PAW file is pslibrary's, regenerated with an added f projector that was set by agreement with VASP.", "Holding 4f in the core leaves false steps in formation energy from one lanthanide to the next. The energy above the hull mostly cancels these steps. A frozen 4f shell overstates the lanthanides' contraction.", "Its values with spin–orbit coupling are our DFT code's without it, plus the changes that VASP finds in r²SCAN, since our DFT code can't add it with our PAW files that hold 4f electrons in the core."], "values": {"formation_energy_eV_per_atom": -0.814, "energy_above_hull_meV_per_atom": 0, "band_gap_eV": 0.0, "states_at_fermi_level_per_eV_per_atom": 1.09, "unenhanced_sommerfeld_coefficient_mJ_per_K2_per_mol_of_atoms": 2.57, "density_g_per_cm3": 9.14, "volume_Å3_per_atom": 28.97, "magnetic_order_without_4f_moments": "none", "formation_energy_with_spin_orbit_eV_per_atom": -0.808, "band_gap_with_spin_orbit_eV": 0.0, "states_at_fermi_level_with_spin_orbit_per_eV_per_atom": 1.14, "dimensions_of_bonding": 3, "is_polar": true, "nearest_neighbours_Å": {"Nd–Pt": 2.91}, "neighbours": {"Nd1": "3 Pt at 2.95 Å and 9 Nd (3 at 3.58, 3 at 3.88 and 3 at 3.89 Å)", "Nd2": "4 Pt (2 at 2.96, 1 at 3.09 and 1 at 3.76 Å) and 11 Nd at 3.75 to 3.93 Å", "Nd3": "4 Pt (2 at 2.91 and 2 at 3.58 Å, the nearest two 98° apart) and 11 Nd at 3.49 to 4.05 Å", "Pt": "9 Nd (6 at 2.91 to 3.09 and 3 at 3.58 to 3.76 Å)"}, "lowest_mixture_of_other_formulas": [{"formula": "Nd2Pt", "space_group": "Pnma", "share_of_atoms": 0.6, "formation_energy_eV_per_atom": -0.896, "structure_is_by_analogy": true}, {"formula": "Nd3Pt", "space_group": "Pnma", "share_of_atoms": 0.4, "formation_energy_eV_per_atom": -0.682, "structure_is_by_analogy": true}], "energy_above_that_mixture_meV_per_atom": -4}, "structure": {"cell": {"a": 10.162, "c": 6.478}, "sites": [["Nd", "2b", "1/3", "2/3", 0], ["Nd", "6c", 0.1267, 0.8733, 0.2118], ["Nd", "6c", 0.4631, 0.5369, 0.5166], ["Pt", "6c", 0.1892, 0.8108, 0.7666]], "relaxed_in": "r²SCAN", "before_relaxation": {"source": "a calculated one from the Materials Project", "space_group": "P6_3mc", "cell": {"a": 10.189, "c": 6.523}, "sites": [["Nd", "2b", "1/3", "2/3", 0], ["Nd", "6c", 0.1271, 0.8729, 0.2083], ["Nd", "6c", 0.4624, 0.5376, 0.5145], ["Pt", "6c", 0.189, 0.811, 0.7679]]}}, "notes_on_the_results": {"notes": ["The relaxed crystal is itself among the listed phases, one from the Materials Project, and the Materials Project or the COD lists a sample in its space group.", "No lower state came from starting with parallel or opposed spins."]}, "run_times": {"relaxation_and_ground_state": ["The learned potential PET-OMat, first guess at the structure, which DFT may not use (20 atoms): 9 s on 4 vCPUs (AMD EPYC).", "Our DFT code, r²SCAN single point, 2 runs (20 atoms): 28 s (96 k-points, light settings) and 2.7 min (36 k-points, spin-polarised) on 4 vCPUs (AMD EPYC).", "Our DFT code, r²SCAN single point, 11 runs (20 atoms): from 21 s (200 k-points) to 88 s (96 k-points, spin-polarised, light settings) on 16 vCPUs (AMD EPYC), summing to 8.6 min.", "Our DFT code, r²SCAN relaxation (20 atoms, 96 k-points, 6 steps): 34 s on 16 vCPUs (AMD EPYC).", "Our DFT code, r²SCAN single point with band energies (20 atoms, 96 k-points, bands at 68 k-points): 43 s on 16 vCPUs (AMD EPYC)."]}}